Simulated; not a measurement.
{"formula": "Mn2PS6", "space_group": "P-31m", "property": "effective masses", "method": {"name": "r²SCAN+rVV10 without spin–orbit coupling or phonons, as the bare bands' conductivity masses, averaged over each edge's carriers at 300 K", "program": "The DFT code and BoltzTraP2 26.3.1", "known_error": "We have no test on magnets, whose masses depend strongly on the functional."}, "notes": ["A carrier's mass is the harmonic mean over directions.", "The distance to the next band is the least at one k-point, among the states within 0.1 eV of the edge.", "The moments are held in their order, which a real crystal may have lost at 300 K. Another order, even of nearly the same energy, can halve or double a heavy mass.", "The remaining notes are on the crystal's structure and ground state.", "Without a U, the gap in r²SCAN+rVV10 of a compound with moments on an open d shell can be several times too narrow.", "r²SCAN+rVV10 can choose the wrong magnetic order, or give one to a crystal that really has none."], "caution": "Some of these results are doubtful; see the notes after them.", "values": {"electron_mass_mₑ": 1.1, "electron_masses_by_direction_mₑ": {"in the ab plane": 0.88, "along c": 2.7}, "electron_density_of_states_mass_mₑ": 3.2, "effective_density_of_conduction_states_at_300_K_per_cm3": 1.4e+20, "distance_to_the_next_conduction_band_of_its_spin_eV": 0.13, "hole_mass_mₑ": 1.2, "hole_masses_by_direction_mₑ": {"in the ab plane": 0.8, "along c": 17}, "hole_density_of_states_mass_mₑ": 4.9, "effective_density_of_valence_states_at_300_K_per_cm3": 2.7e+20, "distance_to_the_next_valence_band_of_its_spin_eV": 0.54}, "structure": {"cell": {"a": 5.755, "c": 5.648}, "sites": [["Mn", "2c", "1/3", "2/3", 0], ["P", "1a", 0, 0, 0], ["S", "6k", 0.3266, 0, 0.2267]], "relaxed_in": "r²SCAN+rVV10", "starting_structure": "a calculated one from the Alexandria database"}, "ground_state": {"method": "r²SCAN+rVV10", "program": "dft", "energy_above_hull_meV_per_atom": 34, "magnetic_order": "antiferromagnetic"}, "notes_on_the_results": {"notes": ["The real crystal may be a metal, without these band edges.", "The magnetic cell is twice as large as the crystal's primitive cell. That folds the bands, so the next band can be the same one, brought from another wavevector."]}, "run_times": {"this_property": ["r²SCAN+rVV10 single point with band energies, 6 runs (18 atoms, 324 k-points, spin-polarised): from 10 s (bands at 2 k-points) to 45 s (bands at 320 k-points) on 16 vCPUs, summing to 2.9 min.", "BoltzTraP2, band interpolation and Boltzmann transport (18 atoms, 12 bands, 377 irreducible k-points): 9 s on 4 vCPUs (AMD EPYC).", "Together these used 46 vCPU-minutes."]}}